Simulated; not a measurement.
{"film": "amorphous La₂O₃", "guest": "Be", "charge": "+2", "method": "Plane-wave PAW DFT in our DFT code, at Γ, in fixed periodic cells with one added atom of the guest. Many starts were proposed by a learned potential, and r²SCAN found every structure here, with a cutoff of 330 eV, coarse grids and a held total spin. Energies are single points at those structures, with a free spin and the program's search for lower electronic states, in r²SCAN, r²SCAN+rVV10 and PBEsol at 570 eV, and in HSE06 and DD-PBE0 at 510 eV. (The cutoffs are smooth, and the program's warnings quote their upper ends, 10% higher.) Another method may prefer another site, spin or path than r²SCAN's. DD-PBE0 is PBE0 with 1/ε∞ of exact exchange, here 0.24. A full shell with a wide gap was tested for a magnetic state only in r²SCAN. There is no spin–orbit coupling, and no thermal or zero-point term. A cell's highest filled and lowest empty Kohn–Sham levels are given where they lie at the guest, shifted for its images, which can put them outside the gap.", "cells": "The film is modelled by 6 periodic cells, with no surface, which were chosen from 9 for a low energy and a wide gap. First the learned potential PET-MAD-S 1.6 quenched them from the melt at a median rate of about 400 K/ps, with springs to keep hot anions from pairing. r²SCAN, in an earlier build of our DFT code, then aged each by keeping whichever of over 100 local disturbances lowered it, and r²SCAN+rVV10 relaxed it to zero stress. This record uses 2 of them. Cell 2 is left out, as its film partly crystallised during the searches.", "check_against_measurements": "This film and charge haven't been checked. In the method's main check, which it missed, singly charged ions' barriers in SiO₂ and As₂Se₃ were about a quarter too low. Six looser comparisons were from 56% too low to 31% too high, and four disputed or doubtful measurements were missed by factors of 2 to 9.", "known_errors": "Cells' barriers scatter by a median 21% of their mean. A missed chain leaves a barrier too high, and a missed site too low. Searched twice as hard from another seed, 11 barriers under 2.8 eV moved by a mean of 7% (37% at worst). Higher ones are usually too high: 11 moved by a mean of 12% (39% at worst), mostly downwards. The RPA, at r²SCAN's structures, differed from 113 full shells' barriers by a mean of 4%, and VASP's r²SCAN from 14 barriers by 1%. In cells four times as large, 9 barriers at charge +1 moved by a mean of 1.4%, and 3 other saddles weren't found again. Real films have rarer and deeper traps, and other defects, than a few small cells do.", "film_alone": {"atoms_in_a_cell": {"La": 42, "O": 63}, "density_g_per_cm3": 6.2, "r²SCAN_permittivity_at_Γ_as_a_median_of_three_cells": {"static": 26.45, "optical": 4.24}, "gap_at_Γ_eV": {"r²SCAN": 3.77, "r²SCAN+rVV10": 3.68, "PBEsol": 3.3, "HSE06": 4.79, "DD-PBE0": 5.44}}, "definitions": "A cell's barrier is the highest top on the lowest chain of hops found that takes the guest from its lowest site to a site at least 10 Å away, and counts from the lowest site. The search, in r²SCAN, pulled the guest from the low sites in many directions, ran elastic bands between some of them, converged the saddles that mattered, and relaxed to both sides of each. The other methods were run only at the first site and r²SCAN's one or two highest tops, so they can miss their own highest. It's that atom's own barrier, with no field and no other defect. The charge is the whole cell's, and the barrier has no correction for its images. The film's strain energy is that of its atoms as they stand, with the guest taken away, over the untouched film. Its lasting change compares the last site with the first, each emptied and relaxed. Two of the film's atoms count as bonded up to 0.33 Å over their covalent radii's sum, unless both are Si, Ge, B or P and they share two or more N, O or C neighbours. A bond is listed as broken or made only if their distance also changes by over 0.5 Å, and a metal's contacts with metals, Si or Ge aren't listed.", "this_charge's_mean_energy_over_the_stablest_at_mid-gap_eV": {"r²SCAN": 0.0, "HSE06": 0.0}, "mean_barrier_eV": {"r²SCAN": 2.63, "r²SCAN+rVV10": 2.6, "PBEsol": 2.41, "HSE06": 2.73, "DD-PBE0": 2.73}, "methods_spread_percent_of_r²SCAN's": 12, "methods_agree_on_the_cells'_order": true, "rates": {"about": "log₁₀ of the rate a second of such a move, from each method's mean barrier, with an assumed prefactor of 10¹³ a second, no field, and the film and the charge unchanged. An error of 0.2 eV is 1.5 powers of ten at 400 °C.", "100 °C": {"r²SCAN": -22.5, "r²SCAN+rVV10": -22.1, "PBEsol": -19.5, "HSE06": -23.9, "DD-PBE0": -23.9, "r²SCAN's_slowest_and_fastest_cells": [-23.5, -21.5]}, "400 °C": {"r²SCAN": -6.7, "r²SCAN+rVV10": -6.5, "PBEsol": -5.0, "HSE06": -7.4, "DD-PBE0": -7.4, "r²SCAN's_slowest_and_fastest_cells": [-7.2, -6.1]}}, "by_cell": {"cell 1": {"search": "9 paths that a learned potential proposed, 234 pulls and 19 bands met 203 sites and 33 converged saddles, in 18,399 force calls, of which the last 4,000 gained little or nothing.", "barrier_eV": {"r²SCAN": 2.55, "r²SCAN+rVV10": 2.52, "PBEsol": 2.25, "HSE06": 2.61, "DD-PBE0": 2.62}, "r²SCAN": {"lowest_site": {"film's_bonds_changed": {"broken": {"La–O": 9}, "made": {"La–O": 9}}, "neighbours_Å": "O 1.53, O 1.54, O 1.54", "guest's_Bader_charge_e": 1.73, "cell's_moment_μB": 0, "film's_strain_energy_eV": 3.34, "atoms_within_3.6_Å_of_the_guest_xyz": "O 1.41 -0.26 -0.52; O -0.99 -1.17 -0.17; O -0.39 1.28 0.78; La -1.84 -0.31 2.14; O -1.36 1.06 -2.33; La 0.02 -0.91 -2.75; O 0.28 -1.29 2.63; La 2.29 -0.31 2.03; La 2.33 1.92 -0.81; La 0.26 -3.19 0.82; La -2.40 2.26 -0.60"}, "highest_top": {"distance_from_the_lowest_site_Å": 8.0, "film's_bonds_changed_since_then": {"broken": {"La–O": 12}, "made": {"La–O": 10}}, "neighbours_Å": "O 1.54, O 1.63, O 1.69, O 1.98, La 2.52", "guest's_Bader_charge_e": 1.74, "cell's_moment_μB": 0, "film's_strain_energy_eV": 5.77, "atoms_within_3.6_Å_of_the_guest_xyz": "O -0.41 1.10 -1.00; O -1.11 -0.61 1.02; O 0.79 -1.26 -0.79; O 1.39 0.60 1.27; La 0.97 -1.78 1.50; La -2.69 0.71 -0.44; La 1.67 0.52 -2.22; O -2.30 -1.34 -1.94; La 0.05 1.57 3.02"}, "hops": [{"top_eV": 1.43, "top_is": "the highest point of a pull or a band, as no saddle converged", "neighbours_at_the_top_Å": "O 1.47, O 1.50, O 2.04, O 2.18, La 2.78", "next_site_eV": 0.17, "neighbours_there_Å": "O 1.62, O 1.63, O 1.64, O 1.83, La 2.77", "guest_moves_Å": 0.5, "film's_largest_move_Å": 1.0}, {"top_eV": 1.88, "top_is": "the highest point of a pull or a band, as no saddle converged", "neighbours_at_the_top_Å": "O 1.54, O 1.55, O 1.59", "next_site_eV": 0.88, "neighbours_there_Å": "O 1.51, O 1.56, O 1.58", "guest_moves_Å": 3.1, "film's_largest_move_Å": 1.5, "lesser_sites_passed": 1}, {"top_eV": 1.8, "neighbours_at_the_top_Å": "O 1.44, O 1.45, La 2.84, La 2.90", "next_site_eV": 0.96, "neighbours_there_Å": "O 1.56, O 1.57, O 1.58", "guest_moves_Å": 2.0, "film's_largest_move_Å": 1.1, "lesser_sites_passed": 1}, {"top_eV": 2.14, "top_is": "the highest point of a pull or a band, as no saddle converged", "neighbours_at_the_top_Å": "O 1.60, O 1.61, O 1.68, O 2.00, La 2.62", "next_site_eV": 0.66, "neighbours_there_Å": "O 1.63, O 1.65, O 1.68, O 1.68, La 2.71", "guest_moves_Å": 4.1, "film's_largest_move_Å": 1.5, "lesser_sites_passed": 1}, {"top_eV": 2.55, "neighbours_at_the_top_Å": "O 1.54, O 1.63, O 1.69, O 1.98, La 2.52", "next_site_eV": 0.35, "neighbours_there_Å": "O 1.62, O 1.63, O 1.67, O 1.71", "guest_moves_Å": 3.6, "film's_largest_move_Å": 0.8}, {"top_eV": 1.83, "neighbours_at_the_top_Å": "O 1.58, O 1.60, O 1.63, O 2.07", "next_site_eV": 1.79, "neighbours_there_Å": "O 1.62, O 1.64, O 1.68, O 1.75", "guest_moves_Å": 0.8, "film's_largest_move_Å": 1.3}], "film's_bonds_changed_at_the_end": {"broken": {"La–O": 16}, "made": {"La–O": 14}}, "lasting_change_in_the_film_eV": -0.07}}, "cell 3": {"search": "11 paths that a learned potential proposed, 117 pulls and 15 bands met 143 sites and 42 converged saddles, in 10,369 force calls, of which the last 3,722 gained little or nothing.", "barrier_eV": {"r²SCAN": 2.7, "r²SCAN+rVV10": 2.68, "PBEsol": 2.57, "HSE06": 2.85, "DD-PBE0": 2.85}, "r²SCAN": {"lowest_site": {"film's_bonds_changed": {"broken": {"La–O": 2}, "made": {"La–O": 3}}, "neighbours_Å": "O 1.55, O 1.57, O 1.57", "guest's_Bader_charge_e": 1.74, "cell's_moment_μB": 0, "film's_strain_energy_eV": 3.58, "atoms_within_3.6_Å_of_the_guest_xyz": "O 0.11 0.80 1.32; O -1.01 0.52 -1.08; O 0.74 -1.37 -0.22; La 0.22 -1.08 -2.70; La 1.95 -0.89 2.12; La -2.89 -1.10 -0.16; O -1.71 -1.97 1.81; La -1.99 2.51 0.24; O 2.15 0.51 -2.35; La -1.67 -0.05 3.14"}, "highest_top": {"distance_from_the_lowest_site_Å": 3.3, "film's_bonds_changed_since_then": {"broken": {"La–O": 7}, "made": {"La–O": 7}}, "neighbours_Å": "O 1.61, O 1.61, O 1.67, O 2.04", "guest's_Bader_charge_e": 1.75, "cell's_moment_μB": 0, "film's_strain_energy_eV": 7.0, "atoms_within_3.6_Å_of_the_guest_xyz": "O 0.62 0.40 1.44; O -0.90 1.18 -0.65; O 0.85 -0.67 -1.27; O -1.32 -1.40 0.69; La 0.33 -2.84 -0.54; La 0.21 2.71 1.11; La -2.72 -0.58 -1.07; La 0.99 1.56 -2.50; La -1.13 -0.41 3.07; O 1.65 3.04 -0.75"}, "hops": [{"top_eV": 2.7, "neighbours_at_the_top_Å": "O 1.61, O 1.61, O 1.67, O 2.04", "next_site_eV": 0.54, "neighbours_there_Å": "O 1.58, O 1.59, O 1.59", "guest_moves_Å": 6.7, "film's_largest_move_Å": 1.2, "lesser_sites_passed": 6}, {"top_eV": 2.15, "neighbours_at_the_top_Å": "O 1.46, O 1.46", "next_site_eV": 0.77, "neighbours_there_Å": "O 1.53, O 1.57, O 1.59", "guest_moves_Å": 2.4, "film's_largest_move_Å": 2.3}, {"top_eV": 2.62, "neighbours_at_the_top_Å": "O 1.46, O 1.47", "next_site_eV": 0.48, "neighbours_there_Å": "O 1.55, O 1.59, O 1.60", "guest_moves_Å": 4.2, "film's_largest_move_Å": 2.3, "lesser_sites_passed": 7}, {"top_eV": 1.38, "neighbours_at_the_top_Å": "O 1.46, O 1.48, La 2.85, La 3.35", "next_site_eV": 0.53, "neighbours_there_Å": "O 1.51, O 1.54, O 1.57, La 2.78", "guest_moves_Å": 2.6, "film's_largest_move_Å": 1.6, "lesser_sites_passed": 2}, {"top_eV": 2.48, "neighbours_at_the_top_Å": "O 1.45, O 1.47, O 2.17, La 2.67", "next_site_eV": 0.08, "neighbours_there_Å": "O 1.65, O 1.67, O 1.68, O 1.70", "guest_moves_Å": 2.9, "film's_largest_move_Å": 2.0, "lesser_sites_passed": 3}, {"top_eV": 1.72, "neighbours_at_the_top_Å": "O 1.45, O 1.47", "next_site_eV": 0.71, "neighbours_there_Å": "O 1.54, O 1.56, O 1.57", "guest_moves_Å": 3.1, "film's_largest_move_Å": 2.1, "lesser_sites_passed": 6}], "film's_bonds_changed_at_the_end": {"broken": {"La–O": 4}, "made": {"La–O": 2}}, "lasting_change_in_the_film_eV": 0.0}}}, "doubts": ["Some of these results are doubtful; see the notes after them."], "notes_on_the_results": {"doubts": ["In cell 1 a clearly lower chain goes 9.5 Å, so the barrier depends much on the distance that is asked."]}, "run_times": ["further relaxations at one charge, in r²SCAN at the searches' cutoff, in our DFT code, 2 runs (106 atoms): 116 to 130 s each on one H100.", "a stretch of the search for hops, in r²SCAN at the searches' cutoff, in our DFT code, 5 runs (106 atoms): 395 to 904 s each on one H100.", "searches for saddles and their ends with a learned potential, and not DFT, 4 runs (106 atoms): 572 to 609 s each on one shared H100.", "saddles from proposed paths, in r²SCAN at the searches' cutoff, in our DFT code, 2 runs (106 atoms): 268 to 385 s each on one H100.", "bands that could complete a lower chain, in r²SCAN at the searches' cutoff, in our DFT code, 3 runs (106 atoms): 30 to 50 s each on one H100.", "single points in r²SCAN, with the search for lower states, in our DFT code, 7 runs (105 to 106 atoms): 128 to 837 s each on 8 vCPUs (AMD EPYC 9755).", "single points in r²SCAN, then r²SCAN+rVV10, then PBEsol, with the search for lower states, in our DFT code, 5 runs (106 atoms): 200 to 258 s each on 8 vCPUs (AMD EPYC 9755).", "single points in HSE06, then DD-PBE0, with the search for lower states, in our DFT code, 5 runs (106 atoms): 16 to 20 s each on one H100.", "relaxations of the film with the guest taken out, in r²SCAN at the searches' cutoff, in our DFT code, 2 runs (105 atoms): 761 to 926 s each on 4 vCPUs (AMD EPYC 9755)."]}